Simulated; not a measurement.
{"formula": "BaB4Se7", "space_group": "Pmn2_1", "property": "refractive index and optical absorption", "method": {"name": "r²SCAN by independent particles, moved to HSE06's gap, without excitons, local fields, phonons or spin–orbit coupling", "program": "dft", "known_error": "In our tests on 54 crystals with direct gaps over 1.2 eV, it missed the refractive index measured below the gap by 3% on average, while Abbe numbers were about a quarter too high, and absorption near the edge was often only half the measured."}, "notes": ["The onsets share the error of HSE06's gap. In our tests on 150 semiconductors to which it gave 1 to 4 eV, HSE06 missed the measured gap by 0.3 eV on average, and was up to about 1 eV too narrow in ionic ones.", "The remaining notes are on the crystal's structure and ground state.", "The gap in r²SCAN is typically 20 to 30% too narrow, by our tests."], "caution": "Some of these results are doubtful; see the notes after them.", "values": {"refractive_index_at_long_wavelengths": 2.6, "electronic_permittivity": 6.75, "refractive_index_at_589_nm": 2.75, "refractive_index_at_589_nm_by_polarisation": {"along a": 2.75, "along b": 2.71, "along c": 2.78}, "birefringence_at_long_wavelengths": 0.044, "birefringence_at_589_nm": 0.064, "abbe_number": 14, "onset_of_direct_absorption_at_1_per_μm_eV": 3.38, "onset_above_band_gap_eV": 0.31, "onset_of_direct_absorption_at_10_per_μm_eV": 3.69, "direct_absorption_at_589_nm_per_μm": 0, "efficiency_of_an_ideal_solar_cell_0.5_μm_thick_by_direct_absorption_percent": 1.9}, "structure": {"cell": {"a": 14.147, "b": 5.915, "c": 5.705}, "sites": [["Ba", "2a", 0, 0.1944, 0], ["B", "4b", 0.1241, 0.6718, 0.3965], ["B", "4b", 0.248, 0.1753, 0.4169], ["Se", "2a", 0, 0.8192, 0.5163], ["Se", "4b", 0.1251, 0.3377, 0.495], ["Se", "4b", 0.1255, 0.7111, 0.0368], ["Se", "4b", 0.2414, 0.84, 0.5375]], "relaxed_in": "r²SCAN", "starting_structure": "a calculated one from the Alexandria database"}, "ground_state": {"method": "r²SCAN", "program": "dft", "energy_above_hull_meV_per_atom": 21, "magnetic_order": "none"}, "notes_on_the_results": {"notes": ["Every transition is moved up by 0.48 eV, which makes the least direct gap 3.07 eV, as in HSE06. That is also its band gap, to within 0.02 eV.", "The transition across r²SCAN's least direct gap, at Γ, is weak: its Kane energy 2|p|²/m is 0.03 eV, as a mean over polarisations (0.00 along a, 0.00 along b and 0.08 along c). The first transition at that point whose mean Kane energy is 1 eV or more lies 1.23 eV higher.", "Direct absorption that is under 1 per μm, but can still matter in a thick piece, begins at the least direct gap of 3.07 eV.", "Some polarisation reaches 1 per μm at 3.33 eV, and at 3.42 eV all of them do, a spread of 0.09 eV. By axis, it is first reached at 3.42 eV along a, 3.37 eV along b and 3.33 eV along c.", "Up to 10 eV, the mean ε₂, smoothed by 0.1 eV, has a peak of 12 at 6.5 eV.", "Sunlight (AM1.5G) offers 1.5 mA/cm² above the band gap of 3.06 eV, of which a film 500 nm thick on a mirror, with no reflection at its front, absorbs 0.8. With only the radiative loss of a perfect absorber with that gap, a film's efficiency would be 1.9%.", "Spin–orbit coupling, which is left out, narrows the band gap by 0.10 eV, and may move the onsets by as much."]}, "run_times": {"this_property": ["HSE06 single point with band energies (24 atoms, 18 k-points, bands at 10 k-points): 65 s on 16 vCPUs (AMD EPYC).", "r²SCAN single point with independent-particle optics (24 atoms, 40 k-points, 20-point k-mesh for the optics, 236 bands, k·p interpolation between the k-points): 2.2 min on 4 vCPUs (AMD EPYC).", "r²SCAN single point with independent-particle optics (24 atoms, 40 k-points, 1 k-point for the optics, 54 empty bands): 84 s on 4 vCPUs (AMD EPYC).", "Together these used 32 vCPU-minutes."]}}